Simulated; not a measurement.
{"formula": "La2ZnCoO6", "space_group": "R-3", "property": "effective masses", "method": {"name": "r²SCAN+U without spin–orbit coupling or phonons, as the bare bands' conductivity masses, averaged over each edge's carriers at 300 K", "program": "The DFT code and BoltzTraP2 26.3.1", "known_error": "We have no test on magnets, whose masses depend strongly on the functional and the U."}, "notes": ["A carrier's mass is the harmonic mean over directions.", "The distance to the next band is the least at one k-point, among the states within 0.1 eV of the edge.", "The moments are held in their order, which a real crystal may have lost at 300 K. Another order, even of nearly the same energy, can halve or double a heavy mass.", "These masses can depend strongly on the U, and with the same U two codes differed by a quarter in one of our tests. Real carriers in such a crystal may hop as small polarons, which are left out.", "The remaining notes are on the crystal's structure and ground state.", "In our tests on oxides, the gap in r²SCAN with a U missed measured ones by 0.5 eV on average, and was about as often too wide as too narrow.", "r²SCAN+U can choose the wrong magnetic order, or give one to a crystal that really has none."], "caution": "The crystal's structure or ground state is in some doubt; see the notes after the results.", "structure": {"cell": {"a": 5.52, "c": 13.184}, "sites": [["La", "6c", 0, 0, 0.2507], ["Zn", "3a", 0, 0, 0], ["Co", "3b", 0, 0, 0.5], ["O", "18f", 0.0161, 0.449, 0.2478]], "relaxed_in": "r²SCAN+U (U = 2.3 eV on Co)", "starting_structure": "a calculated one from the Open Quantum Materials Database"}, "values": {"electron_mass_mₑ": 1.4, "electron_masses_by_direction_mₑ": {"in the ab plane": 1.2, "along c": 2.0}, "electron_density_of_states_mass_mₑ": 2.9, "effective_density_of_conduction_states_at_300_K_per_cm3": 1.2e+20, "distance_to_the_next_conduction_band_of_its_spin_eV": 0.28, "hole_mass_mₑ": 1.6, "hole_masses_by_direction_mₑ": {"in the ab plane": 1.9, "along c": 1.2}, "hole_density_of_states_mass_mₑ": 7.5, "effective_density_of_valence_states_at_300_K_per_cm3": 5.2e+20, "distance_to_the_next_valence_band_of_its_spin_eV": 0.02}, "ground_state": {"method": "r²SCAN+U", "program": "dft", "energy_above_hull_meV_per_atom": 0, "magnetic_order": "antiferromagnetic"}, "notes_on_the_results": {"notes": ["The magnetic cell is twice as large as the crystal's primitive cell. That folds the bands, so the next band can be the same one, brought from another wavevector.", "The remaining notes are on the crystal's structure and ground state.", "The crystal's relaxation moved far from the starting structure.", "The crystal's relaxation began in space group P-1 with 10 atoms in the primitive cell, and ended within 0.03 Å of the higher symmetry of space group R-3."]}, "run_times": {"this_property": ["r²SCAN+U single point with band energies, 6 runs (20 atoms, 196 k-points, spin-polarised): from 20 s (bands at 1 k-point) to 73 s (bands at 320 k-points) on 16 vCPUs (AMD EPYC), summing to 5.3 min.", "BoltzTraP2, band interpolation and Boltzmann transport (20 atoms, 14 bands, 662 irreducible k-points): 12 s on 4 vCPUs (Intel Xeon).", "Together these used 86 vCPU-minutes."]}}